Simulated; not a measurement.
{"formula": "Cs2SnBr6", "space_group": "Fm-3m", "property": "relaxed structure and ground state", "method": {"name": "PBEsol", "program": "VASP 6.6.1", "in_general": "The crystal is relaxed with density functional theory in VASP, a plane-wave PAW code, using PBEsol, a GGA functional, with spin. DFT starts from a learned potential's guess (PET-MAD or PET-OMat) where that lies near the starting structure, and from the starting structure too where the guess goes far. A few collinear magnetic orders are tried wherever a moment survives, and the relaxation keeps the starting symmetry unless such an order lowers it. All this is at 0 K, for perfectly ordered crystals, without zero-point energy, spin–orbit coupling, a Hubbard U or long-range dispersion forces. VASP gives the energies, forces and stresses, and our own optimiser moves the atoms and the cell, with the stress corrected for the finite cutoff."}, "structure": {"cell": {"a": 10.805}, "sites": [["Cs", "8c", 0.25, 0.25, 0.25], ["Sn", "4a", 0, 0, 0], ["Br", "24e", 0.2427, 0, 0]], "relaxed_in": "PBEsol", "starting_structure": "a calculated one from the Materials Project", "before_relaxation": {"space_group": "Fm-3m", "cell": {"a": 10.986}, "sites": [["Cs", "8c", 0.25, 0.25, 0.25], ["Sn", "4a", 0, 0, 0], ["Br", "24e", 0.2394, 0, 0]]}}, "values": {"volume_Å3_per_atom": 35.04, "density_g_per_cm3": 4.55, "formation_energy_eV_per_atom": -1.261, "band_gap_eV": 1.27, "least_direct_gap_eV": 1.27, "magnetic_order": "none"}, "notes_on_the_results": {"notes": ["Relaxed Cs₂SnBr₆: space group Fm-3m, 9 atoms in the primitive cell, 35.04 Å³ per atom, 4.55 g/cm³", "Neighbours: Cs has 12 Br at 3.82 Å [CsBr₁₂ cuboctahedron]. Sn has 6 Br at 2.62 Å [SnBr₆ octahedron]. Br has 1 Sn at 2.62 Å and 4 Cs at 3.82 Å.", "Formation energy: −1.261 eV per atom, from bcc Cs (space group Im-3m), white Sn (space group I4_1/amd; PBEsol puts this form 30 meV per atom lower than grey Sn) and solid Br₂ (space group Cmce).", "Magnetism: no moments survive from a start with parallel spins.", "Band gap (PBEsol): 1.27 eV, direct, at Γ."]}, "run_times": {"this_calculation": ["VASP, PBEsol single point (9 atoms, 16 k-points, spin-polarised, light settings): 27 s on 16 vCPUs (Intel Xeon).", "The learned potential PET-OMat, finite-difference Hessian to precondition DFT's relaxation, 2 runs (9 atoms): 12 to 14 s each on 4 vCPUs (AMD EPYC).", "VASP, PBEsol relaxation, 2 runs (9 atoms): 56 s (16 k-points, 4 steps) and 56 s (4×4×4 k-mesh, 3 steps) on 16 vCPUs (AMD EPYC).", "VASP, PBEsol single point with band energies (9 atoms, 3×3×3 k-mesh, bands at 22 k-points): 33 s on 16 vCPUs (AMD EPYC).", "Together these used 48 vCPU-minutes."]}}